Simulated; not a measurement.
{"formula": "Cs4RbKAs2", "space_group": "P-6m2", "property": "band gap", "method": {"name": "HSE06, without phonons or spin–orbit coupling, but for the values that name the coupling", "program": "dft", "known_error": "In our tests on 27 semiconductors to which it gave under 1 eV, HSE06 missed the measured gap by 0.2 eV on average."}, "structure": {"cell": {"a": 5.971, "c": 11.353}, "sites": [["Cs", "2g", 0, 0, 0.3334], ["Cs", "2h", "1/3", "2/3", 0.1664], ["Rb", "1e", "2/3", "1/3", 0], ["K", "1f", "2/3", "1/3", 0.5], ["As", "1a", 0, 0, 0], ["As", "1d", "1/3", "2/3", 0.5]], "relaxed_in": "r²SCAN+rVV10", "starting_structure": "a calculated one from the Open Quantum Materials Database"}, "values": {"band_gap_eV": 0.55, "gap_type": "indirect", "valence_top_at": "M", "conduction_bottom_at": "Γ", "least_direct_gap_eV": 0.82, "least_direct_gap_at": "Γ", "band_gap_with_spin_orbit_eV": 0.55}, "ground_state": {"method": "r²SCAN+rVV10", "program": "dft", "energy_above_hull_meV_per_atom": 1, "band_gap_eV": 0.26, "magnetic_order": "none"}, "notes_on_the_results": {"notes": ["Spin–orbit coupling doesn't change the gap in r²SCAN on this structure, and so is taken not to change HSE06's."]}, "run_times": {"this_property": ["HSE06 single point with band energies, 2 runs (8 atoms, 75 k-points): 25 s (bands at 5 k-points) and 27 s (bands at 3 k-points) on 16 vCPUs (AMD EPYC).", "r²SCAN single point, 2 runs (8 atoms): 14 s (32 k-points) and 33 s (196 k-points) on 4 vCPUs (Intel Xeon).", "r²SCAN single point with band energies, 3 runs (8 atoms, 81 k-points): from 7 s (bands at 10 k-points) to 50 s (bands at 57 k-points) on 4 vCPUs, summing to 74 s.", "r²SCAN+SOC single point with band energies (8 atoms, 75 k-points, with a search for the band edges over many further k-points): 19 s on 16 vCPUs (AMD EPYC).", "Together these used 27 vCPU-minutes.", "Of these, the runs added for a study of the band edges with spin–orbit coupling (methods run: r²SCAN, r²SCAN+SOC) used 13 vCPU-minutes.", "A calculation may also rest on runs that weren't added for it."]}}